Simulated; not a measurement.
{"formula": "Ta2NbWB4", "space_group": "Amm2", "property": "orbital make-up of the electronic states", "method": {"name": "r²SCAN, with Löwdin's projections of the states", "program": "our DFT code", "known_error": "In our tests on 61 crystals, our DFT code and VASP agreed within 0.05 eV on a centre and 1 point on a share nine times in ten, but another choice of orbitals often changes a share by 10 to 60% of itself, and typically moves a centre by 0.1 eV, or by 0.3 for an early metal's d and 0.7 for a metal's p."}, "notes": ["Our DFT code projects the states on free atoms' orbitals, made orthogonal by Löwdin's method, and our own script averages over energy, so counts and shares are approximate.", "A shell's centre is the mean energy of the middle 80% of its filled states, over all its element's atoms, and its marks are the means around their 10% and 90% points. Its count includes its share of the bonds, so a formally empty shell has one too.", "Energies are from the Fermi level, and states are counted down to −17 eV. A shell may have gaps between its marks, so its centre is a mean and needn't be a level. Weight in a distant band can pull a mark far out, and the centre too.", "Densities of states are of both spins, and are converged to about 5%, except beside narrow peaks and in dips. Those at the Fermi level are averaged over about 0.1 eV, so beside a steep edge they take in its tail.", "The rest of the states lies in shells that aren't named, such as most elements' outer s, or in no orbital, as between the atoms. Most metals' empty p shells aren't projected on, so their neighbours' counts and shares take in part of that weight.", "These states are calculated without spin–orbit coupling, which would split Ta 5d and W 5d."], "structure": {"cell": {"a": 6.282, "b": 3.255, "c": 8.623}, "sites": [["Ta", "4c", 0.2522, 0, 0], ["Nb", "2a", 0, 0, 0.2916], ["W", "2b", 0.5, 0, 0.2902], ["B", "2a", 0, 0, 0.5862], ["B", "2b", 0.5, 0, 0.5863], ["B", "4c", 0.2525, 0, 0.7067]], "relaxed_in": "r²SCAN", "starting_structure": "a calculated one, made by putting other elements into a structure from the Materials Project or the Crystallography Open Database and relaxing it with the learned potential PET-OMat"}, "values": {"filled_shells": {"Ta 5d": {"electrons_per_atom": 3.9, "centre_eV": -3.75, "lower_mark_eV": -8.1, "upper_mark_eV": -1.2}, "Nb 4d": {"electrons_per_atom": 4.2, "centre_eV": -3.5, "lower_mark_eV": -7.8, "upper_mark_eV": -1.1}, "W 5d": {"electrons_per_atom": 4.9, "centre_eV": -3.84, "lower_mark_eV": -7.7, "upper_mark_eV": -1.2}, "B 2p": {"electrons_per_atom": 2.5, "centre_eV": -5.18, "lower_mark_eV": -9.4, "upper_mark_eV": -2.7}}, "states_at_the_fermi_level_per_eV_per_atom": 0.27, "mean_states_per_eV_per_atom_in_ranges_from_the_fermi_level": {"−1.5 to 0 eV": 0.21, "−0.3 to 0 eV": 0.26, "0 to 0.3 eV": 0.31, "0 to 1.5 eV": 0.35}, "shares_at_the_fermi_level_percent": {"Ta 5d": 39, "W 5d": 25, "Nb 4d": 21, "B 2p": 12, "the rest": 3}, "states_at_the_fermi_level_per_eV_per_atom_of_its_element": {"Ta 5d": 0.42, "Nb 4d": 0.44, "W 5d": 0.53, "B 2p": 0.066}}, "ground_state": {"method": "r²SCAN", "program": "our DFT code", "energy_above_hull_meV_per_atom": 0, "magnetic_order": "none"}, "notes_on_the_results": {"notes": ["Within 1.5 eV of the Fermi level the density of states, per eV and atom and averaged over about 0.1 eV, is highest (0.43) at +1.20 eV. Within 1.5 eV of the Fermi level it is lowest (0.12) at −0.70 eV."]}, "run_times": {"this_property": ["Our DFT code, r²SCAN single point with density of states (8 atoms, 864 k-points, 5,324-point k-mesh for the density of states): 32 s on 16 vCPUs (AMD EPYC)."]}}